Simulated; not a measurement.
{"formula": "Ca4BiAsBr2", "space_group": "P2/m", "property": "band gap", "method": {"name": "HSE06, without phonons or spin–orbit coupling, but for the values that name the coupling", "program": "dft", "known_error": "In our tests on 56 compounds of Tl, Pb or Bi, HSE06 without spin–orbit coupling missed the measured gap by 0.5 eV on average, and was usually too wide."}, "notes": ["The change that spin–orbit coupling makes to the gap is from HSE06 made self-consistent with it.", "In our tests on 16 gaps under 4 eV, HSE06 with the coupling was 0.2 eV narrower than measured on average, and it can be 1 eV narrower in an ionic crystal."], "values": {"band_gap_eV": 1.27, "gap_type": "direct", "valence_top_at": "Γ", "conduction_bottom_at": "Γ", "least_direct_gap_eV": 1.27, "band_gap_with_spin_orbit_eV": 0.97, "least_direct_gap_with_spin_orbit_eV": 0.97}, "structure": {"cell": {"a": 7.492, "b": 4.43, "c": 7.72, "beta": 110.22}, "sites": [["Ca", "2m", 0.2152, 0, 0.7273], ["Ca", "2n", 0.2202, 0.5, 0.2554], ["Bi", "1a", 0, 0, 0], ["As", "1f", 0, 0.5, 0.5], ["Br", "1e", 0.5, 0.5, 0], ["Br", "1g", 0.5, 0, 0.5]], "relaxed_in": "r²SCAN+rVV10", "starting_structure": "a calculated one from the Alexandria database"}, "ground_state": {"method": "r²SCAN+rVV10", "program": "dft", "energy_above_hull_meV_per_atom": 73, "band_gap_eV": 1.04, "band_gap_with_spin_orbit_eV": 0.77, "magnetic_order": "none"}, "run_times": {"this_property": ["HSE06 single point with band energies (8 atoms, 54 k-points, bands at 6 k-points): 26 s on 16 vCPUs (Intel Xeon).", "HSE06 single point (8 atoms, 16 k-points): 9 s on 16 vCPUs (Intel Xeon).", "HSE06+SOC single point (8 atoms, 16 k-points): 45 s on 16 vCPUs (Intel Xeon).", "Together these used 21 vCPU-minutes."]}}